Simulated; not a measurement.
{"formula": "Pb4Zr3TiO12", "space_group": "P1", "property": "point defect", "of": {"defect": "O vacancy", "site": ["O", "1a", 0.5038, 0.9061, 0.0148]}, "method": {"name": "r²SCAN supercell at one k-point, searched from several starting structures in PBEsol, corrected for its size, and set against HSE06's band edges", "program": "VASP 6.6.1, with our DFT code for the band edges and the permittivity, and pydefect 0.10.1 for the correction", "known_error": "Seven anion vacancies' levels were 0.6 eV from measured ones on average; formation energies were 0.5 eV off for Schottky and Frenkel pairs, nearly all in halides, and a like calculation of neutral oxygen vacancies was 0.8 eV off."}, "notes": ["In such a compound of Pb and Ti, HSE06's gap may be too wide as well as too narrow, and the levels' depths err with it. The edges' error also passes into the formation energies of charged states, and of those with a shallow or localised carrier.", "The remaining notes are on the crystal's structure and ground state.", "In a wide-gap oxide of Ti, V, Nb, Ta, Mo or W, the gap in r²SCAN is typically 0 to 15% below the measured edge of absorption, by our tests.", "With spin–orbit coupling a gap in r²SCAN is usually too narrow, so it needn't be nearer the real one than the gap without."], "caution": "Some of these results are doubtful; see the notes after them.", "structure": {"cell": {"a": 5.81, "b": 5.876, "c": 10.075, "alpha": 73.4, "beta": 90.15, "gamma": 60.12}, "sites": [["Pb", "1a", 0, 0, 0], ["Pb", "1a", 0.2376, 0.5019, 0.7444], ["Pb", "1a", 0.4798, 0.0087, 0.476], ["Pb", "1a", 0.7277, 0.5178, 0.2364], ["Zr", "1a", 0.1369, 0.6946, 0.3721], ["Zr", "1a", 0.6442, 0.6903, 0.8777], ["Zr", "1a", 0.892, 0.1885, 0.6255], ["Ti", "1a", 0.3901, 0.1994, 0.1219], ["O", "1a", 0.0122, 0.8871, 0.5159], ["O", "1a", 0.0321, 0.3847, 0.0228], ["O", "1a", 0.0361, 0.3901, 0.4848], ["O", "1a", 0.2971, 0.8864, 0.7402], ["O", "1a", 0.3059, 0.9024, 0.2602], ["O", "1a", 0.3111, 0.3876, 0.2541], ["O", "1a", 0.5038, 0.9061, 0.0148], ["O", "1a", 0.5144, 0.39, 0.5116], ["O", "1a", 0.5263, 0.3901, -0.0004], ["O", "1a", 0.7748, 0.9036, 0.2382], ["O", "1a", 0.8227, 0.8853, 0.7706], ["O", "1a", 0.82, 0.3858, 0.7708]], "relaxed_in": "r²SCAN", "starting_structure": "a calculated one from the Materials Project"}, "values": {"host_band_gap_eV": 3.97, "stable_charges": [2, 0], "further_charges_may_be_stable": true, "transition_levels": [{"charges": "+2/0", "above_valence_band_eV": 2.86, "below_conduction_band_eV": 1.11}], "formation_energy_with_fermi_level_at_valence_band_top_eV": {"+2": -3.15, "+1": -0.21, "0": 2.57}, "formation_energy_with_fermi_level_in_mid_gap_eV": 0.82, "growth_for_these_energies": {"favours_the_defect": "most", "chemical_potentials_from_elements_at_0_K_eV": {"O": -2.5}, "in_equilibrium_with": ["the phases into which the crystal would decompose, in its place", "elemental Pb", "solid PbO from the Materials Project"]}, "opposite_growth": {"chemical_potentials_from_elements_at_0_K_eV": {"O": -1.1}, "in_equilibrium_with": ["the phases into which the crystal would decompose, in its place", "O₂ gas at 1000 K and 1 bar"], "adds_to_formation_energy_eV": 1.4}, "capture_of_a_carrier": {"charge_before": 0, "captures": "hole", "zero_phonon_line_eV": 2.78, "relaxation_energy_eV": 0.81, "mean_phonon_energy_meV": 42, "huang_rhys_factor": null, "classical_barrier_to_nonradiative_capture_eV": 1.19, "emission_peak_if_radiative_eV": 1.97, "emission_width_at_300_K_eV": 0.53}}, "ground_state": {"method": "r²SCAN", "program": "our DFT code", "energy_above_hull_meV_per_atom": 35, "magnetic_order": "none"}, "notes_on_the_results": {"notes": ["Charges from +2 to 0 were calculated, in a supercell of 60 atoms whose images lie 10.1 Å apart. There, at one mean-value k-point, away from Γ, VASP relaxed eight defect structures with PBEsol, and then, with r²SCAN, the best at each charge that the defect held. A relaxation stops, often at its first step in the second functional, once it is predicted to gain under 4 meV more in the first or 8 meV in the second, and that gain is counted. One that runs out of steps may have up to 50 meV left. The size correction (after Kumagai and Oba) uses a static permittivity of 36 to 136 by axis. Of three sites it is on the one that is lowest at a charge of +2, by 0.23 and 0.26 eV in PBEsol. Its other charges were started only there, and on another site its levels may differ. Of the twelve sites that O has, only three were calculated.", "Aligned by the mean electrostatic potential, HSE06's valence-band top lies 0.44 eV below r²SCAN's, and its conduction-band bottom 0.37 eV above r²SCAN's, whose gap is 3.17 eV with the supercell's settings. These values leave out spin–orbit coupling, which narrows the ground state's gap by 0.10 eV. Unless it is said below, a deep level stays put while those edges move, so its depth changes by that edge's shift.", "The level (+2/0) takes more than one electron at once, but there the charge +1 lies 0.08 eV higher, so near that a negative U isn't shown.", "At a charge of +2, its nearest Zr (at first 2.04 Å away) moves about 0.25 Å outwards, its nearest Ti (at first 2.12 Å away) moves about 0.1 Å outwards, and its nearest Pb (at first 2.45 Å away) moves about 0.3 Å outwards. At a charge of 0, its nearest Zr (at first 2.04 Å away) moves about 0.2 Å outwards, its nearest Ti (at first 2.12 Å away) moves about 0.15 Å outwards, and its nearest Pb (at first 2.45 Å away) moves about 0.25 Å inwards.", "These energies put the crystal 35 meV per atom above its competing phases of other formulas, so it is taken as level with them, which narrows the chemical potentials' range or fixes them.", "At a charge of 0 the defect can capture a hole from the valence-band top, which frees 2.78 eV. The atoms then move, by 6.8 amu^½ Å in mass-weighted distance, and give 0.81 eV to phonons, so the emission peaks at 1.97 eV. Of that relaxation, 0.31 eV is the correction for the cell's size, mostly for the ions' polarisation beyond it. The motion and its forces are only those within the cell. By the forces that set off that motion, the phonons' mean energy is 42 meV, and so the Huang–Rhys factor is 19. That makes the band 0.43 eV wide at half its height in the cold, and 0.53 eV at 300 K. The two states' parabolas cross 1.2 eV up, which is the classical barrier to capture without light. Any error in HSE06's gap passes into these energies. This capture is at the level (+1/0), 2.78 eV above the valence-band top and 1.19 eV below the conduction-band bottom. That isn't among the levels above, since the state at a charge of +1 misses being stable by 0.08 eV where it comes nearest. In that state, with one unpaired electron and 45% of the atoms' spin on one Pb and one Zr, its nearest Zr (at first 2.04 Å away) moves about 0.2 Å outwards, its nearest Ti (at first 2.12 Å away) moves about 0.15 Å outwards, and its nearest Pb (at first 2.45 Å away) moves about 0.15 Å inwards. Stiff modes rule the phonons' mean energy, and far softer ones the atoms' motion, so that Huang–Rhys factor can't be trusted. The hole is taken from its band's edge, though by this method it first traps itself in this crystal, by perhaps 0.26 eV, which would lower the zero-phonon line by as much. In our tests in GaN, this method's emission peaks were 0.15 to 0.9 eV too low.", "No run was made at a negative charge, since the search stops where PBEsol shows no level of the defect's own for more electrons, so such a state isn't ruled out.", "O₂ is taken as no richer than at 1000 K and 1 bar, and all else is at 0 K. With the Fermi level less than 1.58 eV above the valence-band top its energy is below zero, so it would form until it had pushed the Fermi level back.", "Another form of this crystal is 4 meV per atom lower, so this one may be unstable to a distortion that this supercell can't hold."]}, "run_times": {"this_property": ["Our DFT code, r²SCAN single point (20 atoms, 32 k-points): 38 s on 4 vCPUs (Intel Xeon).", "Our DFT code, HSE06 single point with band energies (20 atoms, 24 k-points, bands at 3 k-points): 2.1 min on 16 vCPUs (AMD EPYC).", "Our DFT code, r²SCAN single point with band energies (20 atoms, 75 k-points, bands at 4 k-points): 14 s on 16 vCPUs (AMD EPYC).", "Our DFT code, r²SCAN DFPT Γ-point phonons, permittivity and Born charges with their ground state (20 atoms, 32 k-points, further k-points of its own for the field's response): 1.8 min on 16 vCPUs (AMD EPYC).", "Our DFT code, r²SCAN DFPT Γ-point phonons with their ground state (20 atoms, 140 k-points): 4.0 min on 16 vCPUs (AMD EPYC).", "pydefect, finite-size charge corrections, 10 runs: 2 to 3 s each on 4 vCPUs, summing to 21 s.", "Its runs, timed or not, include those on the perfect crystal, and any on an element, but not those behind its hull of competing phases."]}}